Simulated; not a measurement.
{"formula": "Ba2Ag4Zn3Sn", "space_group": "P-4m2", "property": "optical response and colour of a metal", "method": {"name": "r²SCAN", "program": "dft", "known_error": "In our tests on 21 metals, its reflectance near 633 nm missed the measured one by 4 percentage points in the median, but by 19 to 28 in copper, TiN and AuAl₂, and in an earlier test by 38 in VN."}, "notes": ["The spectrum is that of independent particles, without local fields or spin–orbit coupling. The free electrons' damping isn't calculated, but taken as 0.1 eV. The transitions between bands are smeared by 0.1 eV, and their lifetimes, which would smooth peaks and dips, are left out.", "A reflectance is a flat surface's at normal incidence, and the colour is that of its mirror reflection in daylight. They and ε are means over polarisations. The film is free-standing and has that mean ε, and the sunlight is AM1.5G. The sphere is far smaller than the wavelength, and a value for a range is a mean over photon energy.", "r²SCAN puts the filled d bands of Ag too high, so any transitions from them begin too low, in a true metal by some tenths of an eV.", "The lowest plasmon is taken as the first energy at which ε₁ rises through zero with an ε₂ under 2, or under 5 if that zero is sharp. The strongest peak of energy loss can lie far higher. Over 8 eV ε₁ often grazes zero, so the plasmon can be many eV wide, and another zero could have counted. Its energy hasn't been tested against measurement."], "structure": {"cell": {"a": 4.722, "c": 10.812}, "sites": [["Ba", "2g", 0, 0.5, 0.2442], ["Ag", "1a", 0, 0, 0], ["Ag", "1b", 0.5, 0.5, 0], ["Ag", "2g", 0, 0.5, 0.6378], ["Zn", "1c", 0.5, 0.5, 0.5], ["Zn", "2g", 0, 0.5, 0.8841], ["Sn", "1d", 0, 0, 0.5]], "relaxed_in": "r²SCAN", "starting_structure": "a calculated one from the Alexandria database"}, "values": {"unscreened_plasma_energy_of_free_electrons_eV": 3.7, "least_unscreened_plasma_energy_over_polarisations_eV": 2.82, "polarisation_of_plasmon_and_onset": "across c", "lowest_plasmon_eV": 8.38, "interband_onset_eV": null, "reflectance_percent": {"450 nm": 70, "550 nm": 73, "633 nm": 71, "650 nm": 73}, "permittivity_at_633_nm": {"ε1": -15, "ε2": 16}, "interband_ε2": {"0.5 eV": 84, "0.75 eV": 62, "1 eV": 40, "1.25 eV": 31, "1.5 eV": 32, "2 eV": 15, "3 eV": 4.0, "5 eV": 4.0}, "plasmonic_quality_−ε1/ε2_at_633_nm": 0.93, "colour_CIELAB": {"L*": 88, "a*": -2, "b*": 2, "C*": 3}, "sunlight_absorbed_by_an_opaque_piece_percent": 30, "daylight_through_a_10_nm_film_percent": 29, "width_of_hyperbolic_range_eV": 0.0, "absorption_of_a_small_sphere_in_water_um2_per_um3": {"400 to 700 nm": 25, "700 to 1350 nm": 4.0}, "mean_interband_ε2_from_800_to_2500_nm": 46}, "ground_state": {"method": "r²SCAN", "program": "dft", "energy_above_hull_meV_per_atom": 84, "magnetic_order": "none"}, "notes_on_the_results": {"notes": ["The free electrons' plasma energy is 3.70 eV (4.1 across c and 2.8 along c). The plasmon is given for light polarised across c, where the crystal conducts best. That polarisation's ε₁ first rises through zero at 4.86 eV, but with an ε₂ of 3.6 that is too damped to count as a plasmon. With such a loss a zero counts only if its width is under a fifth of its energy, and this one's width is 3.99 eV. The lowest zero that is sharp, or has little loss, is the plasmon at 8.38 eV.", "Up to 8 eV, the mean ε₂ of the transitions between bands has local peaks of 4.8 at 3.8 eV and 5.1 at 5.4 eV. For light polarised across c, the ε₂ of the transitions between bands is already over 1 at 0.3 eV, the lowest energy that is looked at, so no onset is given. A clear window, in which it stays under 1 just above the plasmon, is looked for only where the plasmon lies under 5 eV.", "At 633 nm, depending on the polarisation, it reflects 73% across c and 68% along c, a contrast of 5 points.", "Between 0.5 and 5 eV, a small sphere of it in water absorbs with its most prominent peak at 3.39 eV, where its cross-section for each volume is 98 μm² per μm³ and ε is −3.6 + 3.0i for the polarisation that absorbs most. The sphere's plasmon needs ε₁ near −3.5 and a small ε₂.", "From 3.41 eV to 3.76 eV, ε₁ is negative for one polarisation and positive for another, and that is the widest of several such stretches. But to count as hyperbolic it has to be larger in size than ε₂ in both, and no such range is 0.05 eV wide. Within that stretch it comes nearest at 3.60 eV, where ε is −2.4 + 3.1i across c and 1.3 + 5.6i along c."]}, "run_times": {"this_property": ["r²SCAN single point with independent-particle optics (10 atoms, 256 k-points, 128-point k-mesh for the optics, 153 bands, k·p interpolation between the k-points): 2.1 min on 4 vCPUs (AMD EPYC)."]}}